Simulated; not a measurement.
{"formula": "SrCu4Sn12", "space_group": "Im-3", "property": "relaxed structure and formation energy", "method": {"name": "r²SCAN", "program": "dft", "known_error": "On alloys and other crystals with few anions or none in our tests, it missed measured formation enthalpies by 0.05 eV per atom and volumes by 1.5% on average. Its competing phases and elements may have used any of our builds. Put on one zero, their energies agreed within 0.13 meV per atom in nine of ten, but about one magnetic run in fifty ended in another state."}, "notes": ["A learned potential took the relaxation's first steps, and DFT finished it. No distortion of lower symmetry was looked for, except any that an order of spins or orbitals brings, so the crystal may be unstable against one.", "The values with spin–orbit coupling rest on a further run, with no atom moved. All the others leave it out.", "The hull is built from a list of measured and predicted phases of these elements, in the same method. Most of those were relaxed by a learned potential and then loosely by DFT, which in a few left the potential's cell as it was.", "In our tests the cohesive energies of 22 transition metals missed by 0.4 eV per atom on average, and a compound carries its elements' errors in proportion.", "The states at the Fermi level are averaged over about 0.1 eV.", "The formation energy is relative to fcc Sr (ferromagnetic in r²SCAN, unlike the real metal; the moments lower that metal by about 8 meV per Sr atom), fcc Cu and grey Sn.", "Our list of phases has no other structure of this formula, so none was compared.", "r²SCAN puts grey tin, the reference for Sn, about 0.1 eV per atom too far below white tin, the metal (against the real difference in Mehl et al., arXiv:2010.07168). So a metal's formation energy can be about 0.1 eV too high for each Sn atom, as our fit to measured intermetallics also finds, with a wide scatter. That changes its energy above the hull only where elemental Sn is a competing phase."], "values": {"formation_energy_eV_per_atom": -0.028, "energy_above_hull_meV_per_atom": 86, "cohesive_energy_eV_per_atom": 3.35, "band_gap_eV": 0.0, "states_at_fermi_level_per_eV_per_atom": 0.41, "unenhanced_sommerfeld_coefficient_mJ_per_K2_per_mol_of_atoms": 0.96, "density_g_per_cm3": 7.13, "volume_Å3_per_atom": 24.2, "magnetic_order": "none", "formation_energy_with_spin_orbit_eV_per_atom": -0.027, "band_gap_with_spin_orbit_eV": 0.0, "states_at_fermi_level_with_spin_orbit_per_eV_per_atom": 0.4, "dimensions_of_bonding": 3, "is_polar": false, "nearest_neighbours_Å": {"Cu–Sn": 2.63, "Sr–Sn": 3.57}, "neighbours": {"Sr": "12 Sn at 3.57 Å", "Cu": "6 Sn at 2.63 Å [octahedron, angles 83 to 97°]", "Sn": "2 Cu at 2.63 Å (126° apart), 2 Sn at 2.92 and 3.07 Å and 1 Sr at 3.57 Å [4 more Sn at 3.47 Å]"}, "lowest_mixture_of_other_formulas": [{"formula": "Sn", "share_of_atoms": 0.544}, {"formula": "SrCu9Sn4", "space_group": "I4/mcm", "share_of_atoms": 0.309, "formation_energy_eV_per_atom": -0.147, "structure_is_from": "the Materials Project"}, {"formula": "SrCuSn2", "space_group": "Cmcm", "share_of_atoms": 0.147, "formation_energy_eV_per_atom": -0.466, "structure_is_from": "the Materials Project"}], "energy_above_that_mixture_meV_per_atom": 86}, "structure": {"cell": {"a": 9.37}, "sites": [["Sr", "2a", 0, 0, 0], ["Cu", "8c", 0.25, 0.25, 0.25], ["Sn", "24g", 0, 0.1638, 0.3442]], "relaxed_in": "r²SCAN", "before_relaxation": {"source": "a calculated one from the Alexandria database", "space_group": "Im-3", "cell": {"a": 9.466}, "sites": [["Sr", "2a", 0, 0, 0], ["Cu", "8c", 0.25, 0.25, 0.25], ["Sn", "24g", 0, 0.1629, 0.3428]]}}, "notes_on_the_results": {"notes": ["No moments survive from a start with parallel spins."]}, "run_times": {"relaxation_and_ground_state": ["The learned potential PET-MAD, first guess at the structure, which DFT may not use (17 atoms): 12 s on 4 vCPUs (AMD EPYC).", "r²SCAN single point, 3 runs (17 atoms): from 13 s (5×5×5 k-mesh, light settings) to 26 s (6×6×6 k-mesh) on 4 vCPUs (Intel Xeon), summing to 65 s.", "r²SCAN single point (17 atoms, 5×5×5 k-mesh, spin-polarised, light settings): 14 s on 16 vCPUs (Intel Xeon).", "r²SCAN relaxation (17 atoms, 5×5×5 k-mesh, 5 steps): 16 s on 16 vCPUs (Intel Xeon).", "r²SCAN single point with band energies (17 atoms, 5×5×5 k-mesh, bands at 35 k-points): 10 s on 16 vCPUs (AMD EPYC).", "r²SCAN single point with density of states (17 atoms, 4×4×4 k-mesh, 8×8×8 k-mesh for the density of states): 12 s on 16 vCPUs (Intel Xeon).", "r²SCAN+SOC single point with density of states (17 atoms, 4×4×4 k-mesh, 8×8×8 k-mesh for the density of states): 43 s on 16 vCPUs (Intel Xeon).", "Together these used 30 vCPU-minutes."]}}